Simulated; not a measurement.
{"formula": "PbVBr4", "space_group": "C2/m", "property": "effective masses", "method": {"name": "r²SCAN+U+rVV10 without spin–orbit coupling or phonons, as the bare bands' conductivity masses, averaged over each edge's carriers at 300 K", "program": "The DFT code and BoltzTraP2 26.3.1"}, "notes": ["The layers lie in the bc plane.", "A carrier's mass is the harmonic mean over directions.", "The distance to the next band is the least at one k-point, among the states within 0.1 eV of the edge.", "A density-of-states mass is that of one band with both spins which would hold as many carriers.", "Spin–orbit coupling on its heavy atoms can change the masses markedly.", "The moments are held in their order, which a real crystal may have lost at 300 K. Another order, even of nearly the same energy, can halve or double a heavy mass.", "These masses can depend strongly on the U, and with the same U two codes differed by a quarter in one of our tests. Real carriers in such a crystal may hop as small polarons, which are left out.", "Coordinates of k are in the reciprocal axes of the conventional cell.", "The remaining notes are on the crystal's structure and ground state.", "In our tests on five chlorides and bromides, the gap in r²SCAN with a U was up to 1.5 eV too narrow.", "With spin–orbit coupling a gap in r²SCAN+U+rVV10 is usually too narrow, so it needn't be nearer the real one than the gap without.", "r²SCAN+U+rVV10 can choose the wrong magnetic order, or give one to a crystal that really has none."], "caution": "Some of these results are doubtful; see the notes after them.", "values": {"electron_mass_mₑ": 1.4, "electron_masses_by_direction_mₑ": {"along c": 0.94, "along b": 0.99, "normal to the bc plane": 7.3}, "electron_mass_within_layers_mₑ": 0.96, "electron_density_of_states_mass_mₑ": 2.0, "effective_density_of_conduction_states_at_300_K_per_cm3": 6.8e+19, "conduction_bottom_at": "Γ", "distance_to_the_next_conduction_band_of_its_spin_eV": 0.49, "distance_to_the_conduction_bottom_of_the_other_spin_eV": 0.05, "hole_mass_mₑ": 3.6, "hole_masses_by_direction_mₑ": {"at 2° from c": 1.9, "along b": 4.0, "at 2° from the normal to the bc plane": 21}, "hole_mass_within_layers_mₑ": 2.5, "hole_density_of_states_mass_mₑ": 3.5, "effective_density_of_valence_states_at_300_K_per_cm3": 1.7e+20, "valence_top_at": "near k = (0.7, 0, 0.01)", "distance_to_the_next_valence_band_of_its_spin_eV": 0.31, "distance_to_the_valence_top_of_the_other_spin_eV": 0.92}, "structure": {"cell": {"a": 12.559, "b": 4.016, "c": 7.323, "beta": 102.27}, "sites": [["Pb", "2a", 0, 0, 0], ["V", "2d", 0, 0.5, 0.5], ["Br", "4i", 0.12, 0, 0.4039], ["Br", "4i", 0.367, 0, 0.1625]], "relaxed_in": "r²SCAN+U+rVV10 (U = 1 eV on V)", "starting_structure": "a calculated one from the Alexandria database"}, "ground_state": {"method": "r²SCAN+U+rVV10", "program": "dft", "energy_above_hull_meV_per_atom": 52, "magnetic_order": "ferromagnetic", "kind_of_order_is_decided_in_this_method": false}, "notes_on_the_results": {"notes": ["The remaining notes are on the crystal's structure and ground state.", "The magnetic order is undecided, since the lowest states are too close to rank with confidence.", "The gap depends on the order: in r²SCAN+U+rVV10 and on the same k-points, another state, with opposed spins and no net moment, has a gap that is 0.13 eV wider."], "on_the_method": {"known_error": "We have no test on magnets or on bands as narrow as its holes', whose masses depend strongly on the functional and the U, and whose real carriers often hop as small polarons."}}, "run_times": {"this_property": ["r²SCAN+U+rVV10 single point with band energies, 6 runs (6 atoms, 288 k-points, spin-polarised): from 12 s (bands at 1 k-point) to 24 s (bands at 320 k-points) on 16 vCPUs (Intel Xeon), summing to 1.9 min.", "BoltzTraP2, band interpolation and Boltzmann transport (6 atoms, 6 bands, 605 irreducible k-points): 9 s on 4 vCPUs (AMD EPYC).", "Together these used 30 vCPU-minutes."]}}